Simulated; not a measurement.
{"material": "amorphous SiO₂/largely crystalline HfO₂ with an oxide layer of 75% Nb and 25% Ge", "family": "dipole layers between amorphous silica and largely crystalline hafnia", "design": {"dopant": "Ge", "codopant": "Nb", "share": 75}, "added_cations_1e14_per_cm2": {"Ge": 1.81, "Nb": 5.44}, "method": "Learned potentials made this structure. NEP89 quenched the two films, and PET-MAD relaxed them, and then, with every mass set to 25 u, melted the middle of the stack at 5000 K, held it at 3200 K for 4.5 ps, cooled it to 1400 K in 9 ps and then to 100 K, and relaxed it. r²SCAN at 500 eV (PAW, Γ point, dipole correction) then relaxed it for up to 12 steps, towards 0.12 eV/Å. Atoms tagged 0 stayed where the potentials put them, and those tagged 2 moved as one body. The undoped stacks' and crystalline oxides' values were calculated beforehand in the DFT code, with the same PAW files. A threshold shift is the vacuum step of a blank, which is the same stack with a layer of HfO₂, less this stack's.", "check_against_measurements": "This method missed its check: for six elements, differences between mean shifts were 0.32 V off, where 0.25 was allowed and predicting no change gives 0.44. That supports a large change's direction, and not its size. The other quantities are unchecked. No measured shift was compared for Ge. No measured shift was compared for Nb.", "limits": "There is no silicon channel, gate metal or fixed charge, and the layer was put at the interface by hand. The potentials have no explicit long-range electrostatics. PET-MAD's energies favour large dipoles more than r²SCAN's do, so it probably exaggerates differences between layers. The slab's free faces can set its gap. The melt's height is fixed by an assumed volume for each oxide, which the added thickness mostly repeats.", "note": "This is one small glass. Its step scatters from glass to glass by 0.6 to 1.2 V, depending on the layer, so only the mean of many is a prediction. A state's shares are as the DFT code divides it among the atoms, and another division would give other shares.", "zero_of_the_shifts": "The blank only adds HfO₂ to HfO₂, which should shift nothing, yet its vacuum step lies 0.26 ± 0.05 V from that of the stack with no layer, for an unknown cause. So the zero of these shifts is unsure by about that much, and those from the blank were mostly more negative than the measured ones. This layer's mean shift is negative from the blank and positive from the stack with no layer, so the calculation doesn't show which way it moves a threshold.", "threshold_shift_of_all_cells_V": {"mean": -0.16, "standard_error": 0.061, "cells": 126, "mean_from_the_stack_with_no_layer": 0.1}, "r2SCAN": {"vacuum_step_hafnia_less_silica_eV": -1.004, "slab_gap_eV": 3.481, "highest_filled_state_shares": {"O": 0.96, "Si": 0.0, "Hf": 0.04, "Nb": 0.0, "Ge": 0.0}, "lowest_empty_state_shares": {"O": 0.33, "Si": 0.0, "Hf": 0.03, "Nb": 0.63, "Ge": 0.0}, "threshold_shift_V": 0.036, "largest_force_left_eV_per_angstrom": 0.074, "dopants": {"Ge": {"effective_coordination_number": 4.38, "oxygen_bond_angstrom": 1.78, "share_of_its_oxygens_on_Si": 0.25, "share_of_its_oxygens_on_Hf": 0.25}, "Nb": {"effective_coordination_number": 4.66, "oxygen_bond_angstrom": 1.921, "share_of_its_oxygens_on_Si": 0.24, "share_of_its_oxygens_on_Hf": 0.44}}, "Si_O_Si_bridges": 44, "oxygens_on_one_Si": 8, "O_O_bonds": 0}, "structure_from_the_learned_potentials": {"cell_angstrom": [10.5, 10.5, 30.0], "elements": "O O O Si O O Si O O Si Si Si O O Si Si O Si O Si O Si Si Si O O Si O Si O O O Si Si O O Si O O Si O O Si O O O O O O O O O O Si O Si Si O O Si O O O O O O O O Si O O O O Hf Hf O O O O O O O O Hf Hf O O Hf O O O Hf O O O O Hf Hf O O O O Hf O Hf O O O Hf O Hf Hf O O O O O Hf Hf Hf O O O Hf Hf O O Hf O Hf O O O Hf O Hf O O O O Hf O Hf O O O O O O O Nb O O Nb Nb O O O O O O O Nb Nb O Ge O Nb O Ge O", "tags": "011011110011110001000010000011011101011110111101000011001110011110001010212112212221211212111111112222111222212212111221122122111222221121122211111111111111111111111111111", "positions_angstrom": [[9.99, 1.163, 5.517], [7.132, 0.968, 11.414], [9.643, 1.723, 16.576], [6.334, 0.602, 7.307], [10.283, 8.173, 9.473], [9.91, 5.012, 12.542], [7.088, 4.348, 12.016], [0.41, 9.591, 11.529], [8.33, 4.993, 8.01], [7.31, 4.896, 9.274], [10.432, 1.911, 9.461], [4.253, 9.35, 11.787], [8.329, 9.337, 10.646], [10.374, 3.165, 10.488], [10.016, 8.405, 7.898], [2.273, 7.023, 7.127], [2.165, 5.665, 6.229], [8.975, 6.293, 13.002], [5.89, 4.426, 8.593], [10.462, 2.546, 6.306], [2.137, 4.033, 8.298], [7.879, 7.685, 6.084], [4.248, 5.243, 11.516], [8.198, 4.75, 6.393], [9.816, 9.944, 7.397], [5.176, 10.099, 6.755], [4.969, 8.501, 6.977], [7.59, 0.715, 6.288], [7.531, 1.494, 12.901], [6.882, 6.506, 9.698], [8.616, 7.689, 7.521], [3.319, 4.471, 10.458], [0.414, 4.346, 11.454], [9.754, 8.627, 10.937], [2.608, 6.528, 8.652], [5.511, 4.287, 11.776], [9.007, 10.452, 6.072], [3.6, 2.543, 13.68], [3.595, 5.546, 12.962], [7.797, 0.25, 10.092], [1.853, 1.057, 12.383], [3.49, 7.952, 6.532], [5.594, 7.522, 9.916], [9.466, 7.495, 12.043], [9.04, 1.166, 9.702], [9.017, 1.145, 13.491], [8.546, 9.016, 5.32], [7.812, 4.124, 10.559], [6.987, 0.029, 8.672], [0.841, 7.789, 7.176], [8.214, 6.169, 5.55], [1.482, 3.083, 5.946], [5.565, 8.822, 10.95], [2.062, 2.425, 13.192], [6.249, 7.796, 6.239], [5.566, 3.624, 7.194], [2.264, 5.162, 9.448], [7.47, 5.783, 12.629], [1.193, 0.962, 9.834], [2.477, 4.132, 6.714], [10.492, 2.224, 7.889], [1.581, 3.697, 12.362], [3.64, 8.29, 12.834], [3.016, 9.791, 10.802], [4.536, 6.604, 10.718], [5.664, 2.043, 7.507], [4.088, 3.887, 6.566], [4.992, 8.235, 8.566], [1.63, 0.075, 11.118], [6.736, 4.058, 6.146], [0.974, 5.452, 10.404], [9.41, 3.754, 5.963], [3.623, 0.41, 22.666], [9.048, 0.408, 20.547], [2.211, 5.667, 23.151], [4.863, 6.793, 18.573], [2.524, 9.148, 21.065], [8.832, 2.168, 24.631], [8.833, 9.164, 24.632], [2.524, 5.617, 21.016], [1.096, 0.418, 22.866], [6.347, 3.919, 22.866], [0.774, 9.168, 24.678], [6.434, 5.591, 19.456], [10.127, 0.417, 24.258], [9.096, 3.87, 15.31], [4.992, 0.817, 18.691], [2.212, 9.167, 23.151], [5.04, 5.703, 20.88], [8.832, 5.669, 24.633], [10.23, 3.605, 18.487], [9.227, 3.915, 20.617], [0.162, 6.083, 17.018], [7.779, 3.974, 19.221], [7.789, 5.672, 21.056], [3.566, 10.36, 15.247], [3.746, 7.332, 20.584], [6.423, 2.223, 19.309], [8.875, 7.412, 22.674], [3.582, 9.165, 24.624], [8.875, 0.412, 22.675], [0.773, 2.168, 24.679], [6.466, 9.229, 18.781], [4.994, 9.07, 20.243], [1.177, 5.634, 18.834], [6.348, 0.42, 22.866], [3.622, 3.914, 22.668], [1.094, 3.917, 22.863], [4.875, 7.417, 24.253], [2.571, 0.115, 19.015], [7.463, 9.168, 23.159], [2.21, 2.168, 23.15], [7.761, 9.223, 20.988], [6.021, 2.167, 24.679], [10.269, 5.64, 20.313], [2.257, 3.945, 19.078], [10.296, 2.219, 20.693], [4.874, 0.416, 24.251], [10.127, 3.916, 24.257], [1.235, 2.032, 19.121], [2.478, 2.068, 20.834], [1.097, 7.416, 22.865], [6.348, 7.419, 22.868], [3.778, 3.904, 20.526], [4.875, 3.917, 24.252], [6.022, 5.667, 24.68], [4.876, 9.19, 17.392], [1.046, 9.132, 19.471], [4.523, 7.076, 15.26], [7.462, 2.168, 23.158], [3.58, 2.165, 24.621], [3.582, 5.668, 24.623], [0.775, 5.666, 24.678], [10.127, 7.416, 24.257], [10.279, 9.181, 20.997], [8.963, 7.521, 20.531], [3.624, 7.413, 22.666], [5.007, 2.127, 20.834], [10.054, 7.857, 18.839], [8.872, 3.916, 22.675], [7.462, 5.668, 23.16], [6.022, 9.169, 24.679], [3.908, 0.368, 20.538], [7.737, 2.136, 20.982], [8.856, 6.708, 14.569], [4.798, 1.736, 16.213], [1.142, 2.346, 14.53], [7.606, 8.435, 16.956], [7.568, 0.394, 19.049], [2.597, 6.138, 17.049], [3.994, 7.476, 17.032], [4.629, 0.132, 12.68], [5.222, 3.928, 19.038], [9.814, 2.218, 14.893], [8.871, 7.245, 16.445], [2.208, 7.383, 19.244], [1.735, 6.983, 14.514], [7.547, 3.12, 12.918], [2.233, 1.727, 17.253], [6.537, 1.081, 14.103], [7.224, 2.62, 17.298], [8.044, 5.548, 17.209], [8.656, 3.696, 17.253], [3.643, 0.558, 17.121], [10.496, 0.358, 19.029], [1.28, 7.307, 16.197], [10.344, 8.378, 16.069], [4.639, 1.101, 14.347], [2.387, 8.624, 16.885], [3.369, 6.982, 13.905], [7.314, 7.437, 19.279]]}, "structure_after_r2SCAN": {"cell_angstrom": [10.5, 10.5, 30.0], "elements": "O O O Si O O Si O O Si Si Si O O Si Si O Si O Si O Si Si Si O O Si O Si O O O Si Si O O Si O O Si O O Si O O O O O O O O O O Si O Si Si O O Si O O O O O O O O Si O O O O Hf Hf O O O O O O O O Hf Hf O O Hf O O O Hf O O O O Hf Hf O O O O Hf O Hf O O O Hf O Hf Hf O O O O O Hf Hf Hf O O O Hf Hf O O Hf O Hf O O O Hf O Hf O O O O Hf O Hf O O O O O O O Nb O O Nb Nb O O O O O O O Nb Nb O Ge O Nb O Ge O", "tags": "011011110011110001000010000011011101011110111101000011001110011110001010212112212221211212111111112222111222212212111221122122111222221121122211111111111111111111111111111", "positions_angstrom": [[9.99, 1.163, 5.517], [7.094, 0.924, 11.357], [9.789, 1.405, 16.446], [6.334, 0.602, 7.307], [10.289, 8.142, 9.466], [9.914, 4.908, 12.478], [7.141, 4.245, 11.952], [0.453, 9.514, 11.542], [8.33, 4.993, 8.01], [7.31, 4.896, 9.274], [10.465, 1.835, 9.439], [4.256, 9.254, 11.731], [8.37, 9.324, 10.641], [10.529, 3.049, 10.508], [10.016, 8.405, 7.898], [2.273, 7.023, 7.127], [2.165, 5.665, 6.229], [8.991, 6.18, 12.95], [5.89, 4.426, 8.593], [10.462, 2.546, 6.306], [2.137, 4.033, 8.298], [7.879, 7.685, 6.084], [4.329, 5.135, 11.424], [8.198, 4.75, 6.393], [9.816, 9.944, 7.397], [5.176, 10.099, 6.755], [4.969, 8.501, 6.977], [7.59, 0.715, 6.288], [7.579, 1.401, 12.828], [6.92, 6.496, 9.688], [8.616, 7.689, 7.521], [3.325, 4.401, 10.417], [0.492, 4.269, 11.458], [9.774, 8.575, 10.943], [2.608, 6.528, 8.652], [5.587, 4.16, 11.592], [9.007, 10.452, 6.072], [3.723, 2.426, 13.599], [3.784, 5.406, 12.911], [7.814, 0.223, 10.071], [1.941, 1.057, 12.187], [3.49, 7.952, 6.532], [5.612, 7.481, 9.886], [9.458, 7.422, 12.026], [9.039, 1.173, 9.704], [9.086, 1.007, 13.309], [8.546, 9.016, 5.32], [7.897, 4.087, 10.503], [6.987, 0.029, 8.672], [0.841, 7.789, 7.176], [8.214, 6.169, 5.55], [1.482, 3.083, 5.946], [5.598, 8.737, 10.948], [2.18, 2.339, 13.116], [6.249, 7.796, 6.239], [5.566, 3.624, 7.194], [2.275, 5.154, 9.444], [7.478, 5.684, 12.582], [1.167, 0.78, 9.709], [2.477, 4.132, 6.714], [10.492, 2.224, 7.889], [1.642, 3.68, 12.431], [3.628, 8.177, 12.748], [3.033, 9.672, 10.72], [4.565, 6.512, 10.635], [5.664, 2.043, 7.507], [4.088, 3.887, 6.566], [4.992, 8.235, 8.566], [1.658, -0.026, 11.027], [6.736, 4.058, 6.146], [1.005, 5.415, 10.425], [9.41, 3.754, 5.963], [3.937, 0.033, 22.5], [9.33, 0.032, 20.385], [2.525, 5.29, 22.985], [5.12, 6.428, 18.37], [2.799, 8.776, 20.883], [9.146, 1.791, 24.465], [9.147, 8.787, 24.466], [2.816, 5.235, 20.856], [1.41, 0.04, 22.7], [6.661, 3.541, 22.7], [1.088, 8.791, 24.512], [6.725, 5.234, 19.261], [10.441, 0.039, 24.092], [9.292, 3.586, 15.185], [5.254, 0.462, 18.553], [2.526, 8.789, 22.985], [5.33, 5.356, 20.69], [9.146, 5.291, 24.467], [10.49, 3.27, 18.334], [9.517, 3.564, 20.46], [0.317, 5.755, 16.882], [8.052, 3.584, 19.083], [8.08, 5.297, 20.875], [3.736, 10.121, 15.147], [4.025, 6.964, 20.426], [6.692, 1.852, 19.181], [9.189, 7.034, 22.508], [3.896, 8.787, 24.458], [9.189, 0.035, 22.509], [1.087, 1.79, 24.513], [6.686, 8.896, 18.608], [5.256, 8.701, 20.098], [1.444, 5.231, 18.634], [6.662, 0.042, 22.7], [3.936, 3.537, 22.502], [1.408, 3.54, 22.697], [5.189, 7.04, 24.087], [2.835, -0.219, 18.872], [7.777, 8.791, 22.993], [2.524, 1.791, 22.984], [8.05, 8.868, 20.84], [6.335, 1.79, 24.513], [10.552, 5.3, 20.121], [2.546, 3.573, 18.905], [10.579, 1.862, 20.544], [5.188, 0.039, 24.085], [10.441, 3.539, 24.091], [1.491, 1.681, 18.989], [2.769, 1.71, 20.682], [1.411, 7.039, 22.699], [6.662, 7.041, 22.702], [4.069, 3.548, 20.367], [5.189, 3.539, 24.086], [6.336, 5.289, 24.514], [4.97, 8.875, 17.299], [1.32, 8.765, 19.26], [4.641, 6.937, 15.139], [7.776, 1.791, 22.992], [3.894, 1.788, 24.455], [3.896, 5.291, 24.457], [1.089, 5.288, 24.512], [10.441, 7.039, 24.091], [10.573, 8.792, 20.805], [9.23, 7.16, 20.359], [3.938, 7.035, 22.5], [5.3, 1.761, 20.699], [10.246, 7.544, 18.636], [9.186, 3.538, 22.509], [7.776, 5.29, 22.994], [6.336, 8.792, 24.513], [4.184, 0.005, 20.392], [8.036, 1.766, 20.827], [8.912, 6.483, 14.535], [4.922, 1.523, 16.148], [1.303, 2.088, 14.464], [7.732, 8.179, 16.858], [7.827, 0.032, 18.9], [2.755, 5.794, 16.836], [4.127, 7.153, 16.943], [4.641, 0.034, 12.611], [5.5, 3.56, 18.889], [9.974, 1.926, 14.769], [9.021, 6.974, 16.41], [2.484, 6.983, 19.077], [1.838, 6.77, 14.384], [7.559, 3.023, 12.88], [2.373, 1.36, 17.1], [6.63, 0.928, 14.046], [7.433, 2.311, 17.144], [8.211, 5.236, 17.148], [8.87, 3.37, 17.132], [3.83, 0.242, 17.016], [10.767, -0.0, 18.873], [1.402, 6.998, 16.077], [10.469, 8.077, 15.952], [4.739, 0.967, 14.284], [2.463, 8.295, 16.848], [3.475, 6.846, 13.808], [7.544, 7.102, 19.156]]}, "run_times": ["melt and quench of 2 cells with the learned potential PET-MAD, 64 runs (171 atoms): 3,231 to 6,951 s each on 4 vCPUs (AMD EPYC).", "r²SCAN relaxation, 127 runs (171 atoms): 97 to 907 s each on 16 vCPUs (AMD EPYC, Intel Xeon).", "HSE06 single point, 4 runs (171 atoms): 388 to 1,281 s each on 16 vCPUs (AMD EPYC, Intel Xeon)."]}